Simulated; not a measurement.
{"formula": "Y2O3", "space_group": "Ia-3", "property": "a dopant's or impurity's charge states, levels and formation energy", "of": {"defect": "In on Y's site", "site": ["Y", "8a", 0, 0, 0]}, "series": ["Guests on Y's site in Y2O3 (Ia-3)", "In on Y's site in different crystals"], "results": {"r²SCAN": {"method": {"name": "r²SCAN supercell at one k-point, searched from several starting structures in PBEsol, corrected for its size, and set against HSE06's band edges, with the energies of the states that are stable or nearly so from a larger supercell of 160 atoms", "program": "VASP 6.6.1 for the supercells and the alignment of the band edges, and our DFT code for the host's permittivities, gap in HSE06 and competing phases, with our own scripts for the search, the relaxations and the size correction", "known_error": "As it's run here, against 16 measured levels of s and p elements on a site (12 in Si or Ge), this method was 0.09 eV off on average, or 7% of the gap (34% at worst), where guessing mid-gap is 31% off. That passed our mark. It gave no value for 2 more. The tests of the method as it's run here weren't blind: the calculation, and our rules for which values count, were refined after results on those cases had been seen, though nothing was fitted to them. Formation energies were checked only for 8 interstitial 3d metals in Si, and were 0.43 eV (16%) from measured ones on average, and mostly too low.", "formation_energies": "They are VASP's, all lowered by 0.05 eV, which is our DFT code's difference from it on single points at a charge of 0, each with its own elements. That is because VASP's PAW files here are lighter."}, "values": {"host_band_gap_in_HSE06_eV": 5.65, "stable_charges": [0, -2], "transition_levels": [{"charges": "0/-2", "above_valence_band_eV": 4.81, "below_conduction_band_eV": 0.84}], "formation_energy_with_fermi_level_at_valence_band_top_eV": {"0": 0.29, "-1": 5.46, "-2": 9.91}, "formation_energy_with_fermi_level_in_mid_gap_eV": 0.29, "growth_for_these_energies": {"favours_the_defect": "most", "chemical_potentials_from_elements_at_0_K_eV": {"In": -2.98, "Y": -8.04}, "in_equilibrium_with": ["solid In₂O₃ from the Materials Project"]}, "capture_of_a_carrier": {"charge_before": -2, "captures": "hole", "zero_phonon_line_eV": 4.45, "relaxation_energy_eV": 1.36, "mean_phonon_energy_meV": 43, "huang_rhys_factor": 31.6, "classical_barrier_to_nonradiative_capture_eV": 1.76, "emission_peak_if_radiative_eV": 3.09, "emission_width_at_300_K_eV": 0.69}}, "bader_charges": {"method": "Bader's partition of r²SCAN's density in our DFT code, on VASP's structures and spins, in units of e. They are usually much smaller than formal charges.", "by_the_cell's_charge": {"0": {"guest": 1.94, "atom_that_it_replaces": 2.22, "nearest_neighbours": [{"element": "O", "count": 6, "mean_charge": -1.43, "in_the_perfect_crystal": -1.47}]}, "−2": {"guest": 0.76, "atom_that_it_replaces": 2.22, "nearest_neighbours": [{"element": "O", "count": 6, "mean_charge": -1.45, "in_the_perfect_crystal": -1.47}]}}}, "second_code": {"method": "Our DFT code repeated the stable states in r²SCAN as single points on VASP's structures and spins, with its own PAW files and its own energies of the elements. It then searched each for a lower electronic state, with the spin free and the atoms held. The structures, the band edges, any change in a larger supercell and any hydrogen-like estimate are taken from the first calculation, so those aren't checked. For a localised carrier only the closed shell at its structure was repeated, since its energy is taken from that.", "levels_above_valence_band": {"(0/−2)": {"VASP_eV": 4.81, "dft_eV": 4.82, "difference_as_percent_of_the_gap": 0.2}}, "formation_energy_from_the_elements_in_mid_gap": {"VASP_eV": 5.39, "dft_eV": 5.34, "difference_as_percent": -0.9}, "search_by_charge": {"0": "It found no state more than 0.05 eV lower.", "−2": "It found no state more than 0.05 eV lower."}}, "g0w0": {"method": "Our DFT code ran G₀W₀ from r²SCAN, without spin–orbit coupling, on the host's own cell, with a k-mesh of 2×2×2, and on the defect's closed shells, with the supercell's 80 sites and one k-point. A closed shell's quasiparticle gives the level with the atoms held, and our own code corrects that for the cell's size, taking its charge as a point. VASP's energy of the relaxation that follows is added where an electron leaves, and subtracted where one arrives. A level that takes several electrons at once is the mean of its steps. These levels weren't converged in the cell's size or checked against measurements, and a d or f level can depend strongly on the functional from which G₀W₀ starts.", "host's_gap_eV": 6.19, "levels": {"(0/−2)": {"r²SCAN's_level_as_percent_of_HSE06's_gap": 85, "G₀W₀'s_level_above_its_valence_band_eV": 5.13, "as_percent_of_its_gap": 83, "steps": [{"from_charge": 0, "to_charge": -1, "G₀W₀'s_level_with_the_atoms_held_eV": 6.21, "r²SCAN's_relaxation_energy_eV": 0.56, "change_in_a_larger_supercell_eV": -0.01}, {"from_charge": -2, "to_charge": -1, "G₀W₀'s_level_with_the_atoms_held_eV": 3.33, "r²SCAN's_relaxation_energy_eV": 1.36, "change_in_a_larger_supercell_eV": -0.07}]}}}}, "HSE06": {"method": {"name": "HSE06 supercell at one k-point, with the atoms relaxed from where r²SCAN left them after a search in PBEsol, and corrected for its size, with r²SCAN's changes of energy in a larger supercell of 160 atoms", "program": "Our DFT code, after the semilocal runs in VASP 6.6.1, with our own scripts for the search, the relaxations and the size correction", "known_error": "As it's run here, against 18 measured levels of s and p elements on a site (13 in Si or Ge), this method was 0.08 eV off on average, or 9% of the gap (36% at worst), and mostly too high, where guessing mid-gap is 32% off. That passed our mark. The tests of the method as it's run here weren't blind: the calculation, and our rules for which values count, were refined after results on those cases had been seen, though nothing was fitted to them."}, "values": {"host_band_gap_eV": 5.65, "stable_charges": [0, -2], "further_charges_may_be_stable": true, "transition_levels": [{"charges": "0/-2", "above_valence_band_eV": 4.79, "below_conduction_band_eV": 0.87}]}}, "DD-RSH-CAM": {"method": {"name": "DD-RSH-CAM supercell at one k-point, with the atoms relaxed from where r²SCAN left them after a search in PBEsol, and corrected for its size, with r²SCAN's changes of energy in a larger supercell of 160 atoms", "program": "Our DFT code, after the semilocal runs in VASP 6.6.1, with our own scripts for the search, the relaxations and the size correction", "known_error": "As it's run here, against 16 measured levels of s and p elements on a site (13 in Si or Ge), this method was 0.10 eV off on average, or 10% of the gap (42% at worst), and mostly too high, where guessing mid-gap is 31% off. That passed our mark. It gave no value for 2 more. The tests of the method as it's run here weren't blind: the calculation, and our rules for which values count, were refined after results on those cases had been seen, though nothing was fitted to them."}, "values": {"host_band_gap_eV": 7.08, "stable_charges": null, "transition_levels": [{"charges": "+1/0", "above_valence_band_eV": null, "below_conduction_band_eV": null}, {"charges": "0/-2", "above_valence_band_eV": 5.9, "below_conduction_band_eV": 1.18}]}}}, "agreement": "The functionals r²SCAN and HSE06 agree that this defect can turn negative (an acceptor level), and that it is stable at a charge of 0 and −2. A level counts here however deep it is, and needn't dope the crystal. Further charges may be stable in HSE06. The defect has no settled list of charges in DD-RSH-CAM. The one level that can be compared is (0/−2): r²SCAN, HSE06 and DD-RSH-CAM put it 85%, 85% and 83% of the way up their gaps, and differ by 2% of the gap. Levels that aren't settled in DD-RSH-CAM are left out of this comparison, and may differ more. These results aren't independent: the hybrids start from r²SCAN's structures and spins, or from each other's, and try no other charge, and r²SCAN takes HSE06's band edges.", "formation_energy_from_the_elements_in_mid_gap": {"about": "The guest comes from its element at 0 K, and any atom that it replaces returns to its own, so no compound limits their chemical potentials. The Fermi level is in the middle of HSE06's gap, and each method has its own lowest charge there. The elements have r²SCAN's structures and magnetic orders in each method, but for weak moments and moves worth under 0.05 eV, and any change that r²SCAN found in a larger supercell is added in each. Unless it's noted otherwise, the r²SCAN and rev-vdW-DF2 values are VASP's, shifted by our DFT code's difference from it on single points in r²SCAN. The HSE06 value comes from the same code and supercells as its levels, with no dispersion forces. The rev-vdW-DF2 value comes from single points in VASP on r²SCAN's structures and spins, at each charge within 0.5 eV of the lowest in r²SCAN. HSE06's and rev-vdW-DF2's formation energies haven't been checked against measurements. HSE06's value rests on elemental Y, and a hybrid is poorly suited to a metal with partly filled d bands.", "r²SCAN": {"program": "VASP, shifted towards our DFT code", "charge": 0, "energy_eV": 5.34}, "HSE06": {"program": "our DFT code", "charge": 0, "energy_eV": 5.55, "by_charge_with_fermi_level_at_valence_band_top_eV": {"0": 5.55, "−2": 15.12}}, "rev-vdW-DF2": {"program": "VASP, shifted towards our DFT code", "charge": 0, "energy_eV": 5.42}, "agreement": {"on_the_sign": "they agree", "spread_eV": 0.21, "spread_as_percent_of_the_mean_size": 4}}, "explaining_quantities": {"about": "These are for the first supercell, and the charges that came out stable, except those whose energy is only an estimate. Each functional relaxes from the last one's structure, and stops once it's predicted to gain under 8 meV more (16 in r²SCAN, after its first step), so distances may be a few hundredths of an Å off its own minimum, or still the last one's. One k-point can split bonds that should be equal, by as much as 6% for a soft centre in a narrow gap, and so a splitting of that size doesn't show a real distortion. A guest's move off its site may be false too. Orbitals are Kohn–Sham ones at the supercell's one k-point, which misses the band edges, and count from that functional's own valence-band top with no correction for the cell's charge, so they aren't transition levels. The nearest atoms needn't all be bonded.", "host_band_edges_on_r²SCAN's_structure_with_the_mean_potentials_aligned": {"r²SCAN": {"valence_band_top_eV": 0.0, "conduction_band_bottom_eV": 4.67}, "HSE06": {"valence_band_top_eV": -0.74, "conduction_band_bottom_eV": 4.92}}, "host_static_permittivity_in_r²SCAN_principal_values": [12.8, 12.8, 12.8], "r²SCAN": {"moments_and_shares": "within VASP's atomic spheres", "nearest_atoms_of_the_replaced_atom_Å": {"O": [2.28, 2.28, 2.28, 2.28, 2.28, 2.28]}, "by_charge": {"+1": {"is_settled": false, "nearest_atoms_Å": {"O": [2.18, 2.21, 2.21, 2.22, 2.22, 2.29]}, "guest_off_its_site_Å": 0.1, "largest_move_of_a_host_atom_Å": 0.21, "percent_of_the_trapped_carrier_on_the_guest": 0}, "0": {"nearest_atoms_Å": {"O": [2.23, 2.23, 2.23, 2.23, 2.23, 2.23]}, "guest_off_its_site_Å": 0.0, "largest_move_of_a_host_atom_Å": 0.06, "the_cell's_moment_μB": 0, "highest_filled_orbital": {"eV": -0.03, "percent_on_the_guest": 0}, "lowest_empty_orbital": {"eV": 4.61, "percent_on_the_guest": 23}}, "-2": {"nearest_atoms_Å": {"O": [2.6, 2.6, 2.61, 2.61, 2.62, 2.62]}, "guest_off_its_site_Å": 0.31, "largest_move_of_a_host_atom_Å": 0.46, "the_cell's_moment_μB": 0, "highest_filled_orbital": {"eV": 2.68, "percent_on_the_guest": 44}, "lowest_empty_orbital": {"eV": 5.07, "percent_on_the_guest": 11}}}}, "HSE06": {"moments_and_shares": "Hirshfeld's and Voronoi's, in our DFT code", "nearest_atoms_of_the_replaced_atom_Å": {"O": [2.28, 2.28, 2.28, 2.28, 2.28, 2.28]}, "by_charge": {"+2": {"is_settled": false, "nearest_atoms_Å": {"O": [2.09, 2.09, 2.2, 2.21, 2.22, 2.22]}, "guest_off_its_site_Å": 0.35, "largest_move_of_a_host_atom_Å": 0.83, "the_cell's_moment_μB": 0, "highest_filled_orbital": {"eV": -0.09, "percent_on_the_guest": 0}, "lowest_empty_orbital": {"eV": 4.63, "percent_on_the_guest": 1}}, "0": {"nearest_atoms_Å": {"O": [2.23, 2.23, 2.23, 2.23, 2.23, 2.23]}, "guest_off_its_site_Å": 0.0, "largest_move_of_a_host_atom_Å": 0.06, "the_cell's_moment_μB": 0, "highest_filled_orbital": {"eV": -0.03, "percent_on_the_guest": 1}, "lowest_empty_orbital": {"eV": 5.64, "percent_on_the_guest": 12}}, "-2": {"nearest_atoms_Å": {"O": [2.61, 2.61, 2.62, 2.62, 2.63, 2.63]}, "guest_off_its_site_Å": 0.34, "largest_move_of_a_host_atom_Å": 0.47, "the_cell's_moment_μB": 0, "highest_filled_orbital": {"eV": 2.99, "percent_on_the_guest": 42}, "lowest_empty_orbital": {"eV": 6.04, "percent_on_the_guest": 12}}}}, "DD-RSH-CAM": {"moments_and_shares": "Hirshfeld's and Voronoi's, in our DFT code", "nearest_atoms_of_the_replaced_atom_Å": {"O": [2.28, 2.28, 2.28, 2.28, 2.28, 2.28]}, "by_charge": {"+2": {"is_settled": false, "nearest_atoms_Å": {"O": [2.08, 2.09, 2.18, 2.2, 2.21, 2.22]}, "guest_off_its_site_Å": 0.35, "largest_move_of_a_host_atom_Å": 0.88, "the_cell's_moment_μB": 0, "highest_filled_orbital": {"eV": -0.09, "percent_on_the_guest": 0}, "lowest_empty_orbital": {"eV": 6.68, "percent_on_the_guest": 2}}, "+1": {"is_settled": false, "nearest_atoms_Å": {"O": [2.14, 2.19, 2.2, 2.21, 2.21, 2.33]}, "guest_off_its_site_Å": 0.15, "largest_move_of_a_host_atom_Å": 0.26, "the_cell's_moment_μB": 1, "moment_on_the_guest_μB": 0.0, "highest_filled_orbital": {"eV": -0.04, "percent_on_the_guest": 1}, "lowest_empty_orbital": {"eV": 3.92, "percent_on_the_guest": 1}}, "0": {"is_settled": false, "nearest_atoms_Å": {"O": [2.22, 2.22, 2.22, 2.22, 2.23, 2.23]}, "guest_off_its_site_Å": 0.0, "largest_move_of_a_host_atom_Å": 0.07, "the_cell's_moment_μB": 0, "highest_filled_orbital": {"eV": -0.01, "percent_on_the_guest": 1}, "lowest_empty_orbital": {"eV": 7.15, "percent_on_the_guest": 9}}, "-2": {"is_settled": false, "nearest_atoms_Å": {"O": [2.62, 2.62, 2.62, 2.63, 2.63, 2.63]}, "guest_off_its_site_Å": 0.33, "largest_move_of_a_host_atom_Å": 0.48, "the_cell's_moment_μB": 0, "highest_filled_orbital": {"eV": 3.49, "percent_on_the_guest": 44}, "lowest_empty_orbital": {"eV": 7.48, "percent_on_the_guest": 13}}}}}, "structure": {"host": {"relaxed_in": "r²SCAN", "relaxed_by": "our DFT code", "cell": {"a": 10.609}, "sites": [["Y", "8a", 0, 0, 0], ["Y", "24d", 0.2826, 0, 0.25], ["O", "48e", 0.0983, 0.1408, 0.6299]], "starting_structure": "a measured one from the Crystallography Open Database"}, "defect_in_r²SCAN": {"supercell_vectors_Å": [[0.0, 0.0, -10.609], [0.0, 10.609, 0.0], [10.609, 0.0, 0.0]], "the_16_nearest_atoms_from_the_guest_by_charge_Å": {"+1, not settled": [["O", -0.98, 1.44, 1.31], ["O", 1.5, 1.21, -1.07], ["O", -1.43, -1.4, 0.93], ["O", 1.4, -1.05, 1.37], ["O", -1.32, 0.93, -1.52], ["O", 0.9, -1.61, -1.36], ["Y", -2.26, -0.06, 2.57], ["Y", -2.62, 2.24, -0.07], ["Y", 0.04, -2.7, 2.22], ["Y", 0.02, 2.57, -2.37], ["Y", 2.73, -2.38, -0.02], ["Y", 2.38, -0.01, -2.77], ["Y", 0.05, 2.59, 2.92], ["Y", 2.69, 2.91, -0.06], ["Y", 3.02, -0.04, 2.58], ["Y", -2.62, -3.03, -0.08]], "0": [["O", 1.36, -0.99, 1.46], ["O", 1.46, 1.36, -0.99], ["O", -0.99, 1.46, 1.36], ["O", -1.36, 0.99, -1.46], ["O", 0.99, -1.47, -1.36], ["O", -1.47, -1.36, 0.99], ["Y", 2.28, 0.01, -2.64], ["Y", -2.28, -0.01, 2.64], ["Y", -2.64, 2.28, 0.01], ["Y", 2.64, -2.28, -0.01], ["Y", 0.01, -2.63, 2.28], ["Y", -0.01, 2.64, -2.28], ["Y", 2.99, 0.01, 2.65], ["Y", -2.99, -0.01, -2.65], ["Y", 2.65, 2.99, 0.01], ["Y", 0.01, 2.65, 2.99]], "-2": [["O", -1.53, 1.59, 1.38], ["O", 1.59, 1.38, -1.53], ["O", 1.38, -1.54, 1.59], ["O", -1.62, 1.01, -1.79], ["O", -1.79, -1.62, 1.02], ["O", 1.02, -1.79, -1.62], ["Y", -0.14, 2.46, -2.51], ["Y", -2.51, -0.14, 2.46], ["Y", 2.46, -2.51, -0.14], ["Y", -2.85, 2.16, -0.22], ["Y", 2.16, -0.22, -2.85], ["Y", -0.22, -2.85, 2.16], ["Y", 2.82, -0.2, 2.47], ["Y", 2.47, 2.82, -0.2], ["Y", -0.2, 2.47, 2.82], ["O", 0.86, 3.61, 1.2]]}}}, "notes": {"on all the methods": ["Charges from +2 to −2 were calculated, in a supercell of 80 atoms whose images lie 10.6 Å apart. There, at one mean-value k-point, away from Γ, VASP relaxed 73 defect structures with PBEsol, and then, with r²SCAN, the best at each charge that the defect held. A relaxation stops, often at its first step in the second functional, once it is predicted to gain under 4 meV more in the first or 8 meV in the second (16 after its first step), and that gain is counted. One that runs out of steps may have up to 50 meV left. The size correction (after Kumagai and Oba) uses a static permittivity of 12.8. Of the structures in PBEsol, 24 began from random distortions on the reported site, at charges of +2, 0, −1 and −2, and twelve of these came to no usable end. Where PBEsol left other forms near the best there, the lowest few were relaxed in r²SCAN too. Last, four in PBEsol began from the best structure of a nearby charge. That stage found no clearly lower state that is counted. Each of two sites of Y had its own search through the charges. The numbers here are for the site Y1, on which the defect costs least in r²SCAN, to within 0.1 eV, in mid-gap.", "The levels on the other site are only for information, and are from r²SCAN's energies in the first supercell, counted from HSE06's valence-band top. On Y2 it costs 0.08 eV more in mid-gap, and has (+2/+1) unsettled at 0.14 eV; (+1/0) at 0.75 eV; (0/−2) at 4.98 eV.", "An electron that might trap itself beside it wasn't sought.", "Only the nearest neighbours are listed, so longer bonds may be left out.", "An element's sites are numbered in the order in which the structure lists them.", "Every value leaves out spin–orbit coupling, which in r²SCAN hardly changes the host's gap.", "The host was relaxed with its symmetry kept. On a coarser k-mesh that both codes took, VASP's gap with the supercell's PAW files differs from our DFT code's in HSE06 by −0.007 eV (−0.1%), and in DD-RSH-CAM by −0.018 eV (−0.3%).", "DD-RSH-CAM's share of exact exchange comes from the electronic permittivity in r²SCAN, and wasn't made self-consistent. Fitted to the screening in the random-phase approximation on r²SCAN's bands, its inverse range is 1.37 Å⁻¹.", "The search can still miss a lower structure. In 91 settled defects of a random sample, twelve further random starting structures at each charge that they held lowered the least energy at some Fermi level by over 0.1 eV in 11, in r²SCAN's first supercell. The median of those falls was 0.4 eV (17% of the gap), and the largest 1.9 eV. Counting unstable charges too, 27 of 424 states fell by over 0.1 eV. This record's values include no such further random structures.", "To scale any error here, 0.1 eV is 1.8% of this crystal's gap in HSE06. The tests and other runs of ours that the methods' notes cite mostly used earlier builds of the programs."], "on r²SCAN": ["Aligned by the mean electrostatic potential, HSE06's valence-band top lies 0.74 eV below r²SCAN's, and its conduction-band bottom 0.24 eV above r²SCAN's, whose gap is 4.67 eV with the supercell's settings. Unless it is said below, a deep level stays put while those edges move, so its depth changes by that edge's shift.", "With r²SCAN, VASP also relaxed the states that are stable or nearly so in a larger supercell, of 160 atoms whose images lie 15.0 Å apart, and corrected them likewise. That changed their energies by −0.01 eV at +1 with the hole trapped, 0.00 eV at 0, −0.01 eV at −1 and −0.08 eV at −2. The results include those changes, while the structures and the relaxation that follows a capture are the first cell's. Any other charge takes the change of the nearest one that was repeated without a trapped carrier. Counting from the valence-band top, the first cell alone gave (+1/0) at 0.59 eV; (0/−2) at 4.85 eV. Not all of that is settled.", "The level (0/−2) takes more than one electron at once (negative U), and there the charge −1 lies 0.36 eV higher.", "At a charge of 0, it has 6 O at 2.23 Å, where Y had 6 O at 2.28 Å. At a charge of −2, it has 6 O at 2.61 Å, where Y had 6 O at 2.28 Å, and lies 0.3 Å off the site. At a charge of +1 the defect has the localised hole. 65% of its orbital is on one O, with 10% on another O nearby. The first O's bond to In, of 2.23 Å, lengthens by 0.06 Å, and its 3 bonds to Y, of 2.25 to 2.34 Å, lengthen by between 0.07 and 0.27 Å. The O moves 0.19 Å relative to those neighbours.", "At a charge of +2 it or the atoms near it can rearrange, but the best such structure that was found misses being stable by 0.38 eV where it comes nearest: it has 6 O at 2.09 to 2.23 Å, where Y had 6 O at 2.28 Å, and lies 0.4 Å off the site, and 2 O atoms have moved 0.6 to 0.7 Å off their sites, and two O have formed a bond of 1.58 Å.", "At a charge of −2 the defect can capture a hole from the valence-band top, which frees 4.45 eV. The atoms then move, by 4.4 amu^½ Å in mass-weighted distance, and give 1.36 eV to phonons, so the emission peaks at 3.09 eV. Of that relaxation, 0.34 eV is the correction for the cell's size, mostly for the ions' polarisation beyond it. The motion and its forces are only those within the cell. By the forces that set off that motion, the phonons' mean energy is 43 meV, and so the Huang–Rhys factor is 32. That makes the band 0.57 eV wide at half its height in the cold, and 0.69 eV at 300 K. The two states' parabolas cross 1.8 eV up, which is the classical barrier to capture without light. Any error in HSE06's gap passes into these energies. This capture is at the level (−1/−2), 4.45 eV above the valence-band top and 1.21 eV below the conduction-band bottom. That isn't among the levels above, since the state at a charge of −1 misses being stable by 0.36 eV where it comes nearest. In that state, with one unpaired electron and 47% of the atoms' spin on one In, it has 6 O at 2.39 Å, where Y had 6 O at 2.28 Å. Stiff modes rule the phonons' mean energy, so the Huang–Rhys factor is a lower bound. The hole is taken from its band's edge, though by this method it first traps itself in this crystal, by 0.51 eV, which would lower the zero-phonon line by as much. In our tests of an earlier version of this method in GaN, emission peaks were 0.15 to 0.9 eV too low, or 4 to 26% of its gap.", "A hole traps itself beside it by 0.60 eV, and in the perfect crystal by 0.51 eV, so the defect hardly binds it, and the energy and levels at a charge of +1 aren't counted.", "These numbers aren't settled, and are only for information. With the Fermi level at the valence-band top, the formation energy came out at 0.07 eV at a charge of +2 and −0.31 eV at +1. A localised carrier's energy is from an orbital of the distorted cell without it, and moves with its band edge from r²SCAN to HSE06. Counted from the valence-band top, the runs put the level (+1/0) at 0.60 eV.", "O₂ is taken as no richer than at 1000 K and 1 bar, and all else is at 0 K. With the Fermi level less than 0.70 eV below the conduction-band bottom its energy is below zero, so it would form until it had pushed the Fermi level back.", "HSE06 often makes so wide a gap too narrow, by a few tenths of an eV or, in the widest, by over 2 eV, so levels may lie further from one edge or both than is given, and one just inside the true gap may be missed. The edges' error also passes into the formation energies of charged states, and of those with a shallow or localised carrier.", "The chemical potentials rest on energies at 0 K in r²SCAN, by our DFT code, of the elements, the host and any competing phases, each relaxed within its symmetry and searched for lower magnetic states in small cells. Those phases were picked from lists of known and predicted crystals by earlier calculations and learned potentials' estimates, so one may have been missed. Unmeasured cells that seem to be only the host with a little of the guest weren't counted.", "The formation energy depends only on the difference between the two chemical potentials, and other pairs may give the same."], "on HSE06": ["Our DFT code then relaxed the perfect cell and five of the defect's structures in HSE06, on the same lattice. The perfect cell's atoms hardly moved. The valence-band top and the gap of 5.65 eV are HSE06's by our DFT code for the crystal's own cell, whose atoms were relaxed likewise, but on a k-mesh and with its symmetry kept. That hardly changed the gap.", "The study in r²SCAN has these doubts. A hole traps itself beside it by 0.60 eV, and in the perfect crystal by 0.51 eV, so the defect hardly binds it, and the energy and levels at a charge of +1 aren't counted. The hybrid started only from its structures, so a level beside a charge of +1 isn't settled here either.", "At a charge of +2, some of the holes are in a bond between the host's own O atoms. In HSE06 the lowest such bond that we found in the perfect crystal, calculated likewise, has its own level (+2/0) 0.46 eV above the valence-band top. The defect's state in HSE06 lies 0.47 eV higher than it would with such holes in such bonds far away (by that bond's energy in the first supercell), so they are taken as the host's, and that method counts no charge from +2 up. Whether a charge more positive than 0 is stable isn't known.", "At each structure's end our DFT code searched for a lower electronic state, with the net spin free. The atoms were held in that search, so it can miss a state that is lower only once they have moved. For the states that count it found none more than 0.03 eV lower.", "With r²SCAN, VASP also relaxed the states that are stable or nearly so in a larger supercell, of 160 atoms whose images lie 15.0 Å apart, and corrected them likewise. That changed their energies by −0.01 eV at +1, 0.00 eV at 0, −0.01 eV at −1 and −0.08 eV at −2. HSE06 wasn't run in that cell, and its energies at those charges are given the same changes. Any other charge takes the change of the nearest one that was repeated without a trapped carrier. Where its own hole is spread and not trapped, that state takes the change of the one without it.", "As the Fermi level rises through the gap, the defect's charge seems to go from +2 to 0, then −2. (+2/0) isn't settled, and came out 0.26 eV above the valence-band top and 5.39 eV below the conduction-band bottom. It takes more than one electron at once, but there the charge +1 lies 0.01 eV higher, so near that a negative U isn't shown. (0/−2) lies 4.79 eV above the valence-band top and 0.87 eV below the conduction-band bottom. It takes more than one electron at once (negative U), and there the charge −1 lies 0.41 eV higher.", "Counting from the valence-band top, the study from r²SCAN's energies, in the same gap, has (+1/0) at 0.60 eV; (0/−2) at 4.81 eV. That study's energy at a charge of +1 isn't plain r²SCAN's, whose self-interaction tends to spread a carrier. The trapped hole's energy is taken from its orbital, as calculated in the same structure without that carrier. Not all of that study's levels are settled.", "At a charge of 0, it has 6 O at 2.23 Å, where Y had 6 O at 2.28 Å. At a charge of +2, it has 6 O at 2.09 to 2.22 Å, where Y had 6 O at 2.28 Å, and lies 0.4 Å off the site, and one O atom has moved 0.8 Å off its site, and two O have formed a bond of 1.52 Å. At a charge of −2, it has 6 O at 2.62 Å, where Y had 6 O at 2.28 Å, and lies 0.3 Å off the site.", "The defect's own relaxation in HSE06 gained 0.06 eV at +2, 0.01 eV at +1, 0.00 eV at 0, 0.01 eV at −1 and 0.01 eV at −2. With self-interaction taken out, the study in r²SCAN traps a hole 0.60 eV from the valence-band top, at a charge of +1. Methods can differ by half an eV or more on such a carrier, even on one structure.", "The following capture's numbers are only for information, and aren't settled, since one of its two states isn't counted as stable. At a charge of −2 the defect can capture a hole from the valence-band top, which frees 4.37 eV. The atoms then move, by 4.6 amu^½ Å in mass-weighted distance, and give 1.45 eV to phonons, so the emission peaks at 2.92 eV. Of that relaxation, 0.33 eV is the correction for the cell's size, mostly for the ions' polarisation beyond it. The motion and its forces are only those within the cell. By the forces that set off that motion, the phonons' mean energy is 43 meV, and so the Huang–Rhys factor is 33. That makes the band 0.59 eV wide at half its height in the cold, and 0.71 eV at 300 K. The two states' parabolas cross 1.5 eV up, which is the classical barrier to capture without light. Any error in HSE06's gap passes into these energies. This capture is at the level (−1/−2), 4.37 eV above the valence-band top and 1.28 eV below the conduction-band bottom. That isn't among the levels above, since the state at a charge of −1 misses being stable by 0.41 eV where it comes nearest. In that state, with one unpaired electron and 39% of the atoms' spin on one In, it has 6 O at 2.40 Å, where Y had 6 O at 2.28 Å.", "That near the valence-band top, and at so high a charge, (+2/0) may not lie in the gap at all, given the error of the correction for the cell's size.", "HSE06 often makes so wide a gap too narrow, by a few tenths of an eV or, in the widest, by over 2 eV, so levels may lie further from one edge or both than is given, and one just inside the true gap may be missed.", "This In has no valence electron left to give once the defect's charge is 0, so at +2 the further holes are on the host's atoms."], "on DD-RSH-CAM": ["Our DFT code then relaxed the perfect cell and five of the defect's structures in DD-RSH-CAM, on the same lattice. The perfect cell's atoms moved by up to 0.01 Å, which gained 0.03 eV, and the defect's structures were given the same moves beforehand. The valence-band top and the gap of 7.08 eV are DD-RSH-CAM's by our DFT code for the crystal's own cell, whose atoms were relaxed likewise, but on a k-mesh and with its symmetry kept. That hardly changed the gap. DD-RSH-CAM's share of exact exchange falls from 100% at short range to 27% at long range, which is the inverse of the crystal's electronic permittivity, and is half way between at 0.3 Å.", "The study in r²SCAN has these doubts. A hole traps itself beside it by 0.60 eV, and in the perfect crystal by 0.51 eV, so the defect hardly binds it, and the energy and levels at a charge of +1 aren't counted. The hybrid started only from its structures, so a level beside a charge of +1 isn't settled here either.", "At a charge of +2, some of the holes are in a bond between the host's own O atoms. In DD-RSH-CAM the lowest such bond that we found in the perfect crystal, calculated likewise, has its own level (+2/0) 1.54 eV above the valence-band top. The defect's state in DD-RSH-CAM lies 0.39 eV higher than it would with such holes in such bonds far away (by that bond's energy in the first supercell), so they are taken as the host's, and that method counts no charge from +2 up. Whether a charge more positive than +1 is stable isn't known.", "At each structure's end our DFT code searched for a lower electronic state, with the net spin free. The atoms were held in that search, so it can miss a state that is lower only once they have moved. For the states that count it found none more than 0.03 eV lower.", "With r²SCAN, VASP also relaxed the states that are stable or nearly so in a larger supercell, of 160 atoms whose images lie 15.0 Å apart, and corrected them likewise. That changed their energies by −0.01 eV at +1, 0.00 eV at 0, −0.01 eV at −1 and −0.08 eV at −2. DD-RSH-CAM wasn't run in that cell, and its energies at those charges are given the same changes. Any other charge takes the change of the nearest one that was repeated without a trapped carrier. Where its own hole is spread and not trapped, that state takes the change of the one without it.", "As the Fermi level rises through the gap, the defect's charge seems to go from +2 to +1, then 0, then −2. (+2/+1) isn't settled, and came out 1.23 eV above the valence-band top and 5.85 eV below the conduction-band bottom. (+1/0) isn't settled, and came out 1.53 eV above the valence-band top and 5.55 eV below the conduction-band bottom. (0/−2) lies 5.90 eV above the valence-band top and 1.18 eV below the conduction-band bottom. It takes more than one electron at once (negative U), and there the charge −1 lies 0.45 eV higher.", "Counting from the valence-band top, the study from r²SCAN's energies, in HSE06's gap of 5.7 eV, has (+1/0) at 0.60 eV; (0/−2) at 4.81 eV. That puts (+1/0) 5.06 eV and (0/−2) 0.84 eV below HSE06's conduction-band bottom. That study's energy at a charge of +1 isn't plain r²SCAN's, whose self-interaction tends to spread a carrier. The trapped hole's energy is taken from its orbital, as calculated in the same structure without that carrier. Not all of that study's levels are settled.", "At a charge of 0, it has 6 O at 2.22 Å, where Y had 6 O at 2.28 Å. At a charge of +1, with one unpaired electron and 86% of the atoms' spin on one O, it has 6 O at 2.14 to 2.33 Å, where Y had 6 O at 2.28 Å. At a charge of +2, it has 6 O at 2.08 to 2.22 Å, where Y had 6 O at 2.28 Å, and lies 0.4 Å off the site, and one O atom has moved 0.9 Å off its site, and two O have formed a bond of 1.48 Å. At a charge of −2, it has 6 O at 2.63 Å, where Y had 6 O at 2.28 Å, and lies 0.3 Å off the site.", "The defect's own relaxation in DD-RSH-CAM gained 0.13 eV at +2, 0.08 eV at +1, 0.00 eV at 0, 0.01 eV at −1 and 0.01 eV at −2. With self-interaction taken out, the study in r²SCAN traps a hole 0.60 eV from the valence-band top, at a charge of +1. Methods can differ by half an eV or more on such a carrier, even on one structure.", "The following capture's numbers are only for information, and aren't settled, since one of its two states isn't counted as stable. At a charge of −2 the defect can capture a hole from the valence-band top, which frees 5.45 eV. The atoms then move, by 4.6 amu^½ Å in mass-weighted distance, and give 1.54 eV to phonons, so the emission peaks at 3.91 eV. Of that relaxation, 0.35 eV is the correction for the cell's size, mostly for the ions' polarisation beyond it. The motion and its forces are only those within the cell. By the forces that set off that motion, the phonons' mean energy is 44 meV, and so the Huang–Rhys factor is 35. That makes the band 0.62 eV wide at half its height in the cold, and 0.74 eV at 300 K. The two states' parabolas cross 2.5 eV up, which is the classical barrier to capture without light. Any error in DD-RSH-CAM's gap passes into these energies. This capture is at the level (−1/−2), 5.45 eV above the valence-band top and 1.63 eV below the conduction-band bottom. That isn't among the levels above, since the state at a charge of −1 misses being stable by 0.45 eV where it comes nearest. In that state, with one unpaired electron and 40% of the atoms' spin on one In, it has 6 O at 2.40 Å, where Y had 6 O at 2.28 Å.", "In our tests on oxides of Zn, Cd or main-group metals, DD-RSH-CAM's gap was usually wider than the measured one, in nine of them by 0.7 eV on average. So this gap may be too wide, and levels may lie nearer one edge or both than is given.", "The search can miss holes that are trapped on separate anions, and the hybrid was given a further start for them only where its notes say so, on one choice of atoms. So a state with several holes may lie lower than any here, by some tenths of an eV or more, which would move or add levels on the valence band's side.", "This In has no valence electron left to give once the defect's charge is 0, so at +2 the further holes are on the host's atoms."]}, "run_times": ["HSE06 single point, with a search for lower states, in our DFT code (80 atoms): 388 s on 8 vCPUs (AMD EPYC).", "HSE06 relaxation, with a search for lower states, in our DFT code (80 atoms): 232 s on 8 vCPUs (AMD EPYC).", "HSE06 band edges of the host in our DFT code (40 atoms): 54 s on 16 vCPUs (AMD EPYC).", "HSE06 relaxation of the host's own cell in our DFT code (40 atoms): 318 s on 8 vCPUs (Intel Xeon).", "HSE06 band edges of the host in our DFT code (40 atoms): 151 s on 8 vCPUs (Intel Xeon).", "HSE06 relaxation, with a search for lower states, in our DFT code, 5 runs (80 atoms): 19 to 33 s each on one H200.", "DD-RSH-CAM single point, with a search for lower states, in our DFT code (80 atoms): 528 s on 8 vCPUs (AMD EPYC).", "DD-RSH-CAM relaxation, with a search for lower states, in our DFT code (80 atoms): 414 s on 8 vCPUs (AMD EPYC).", "DD-RSH-CAM band edges of the host in our DFT code (40 atoms): 93 s on 16 vCPUs (AMD EPYC).", "DD-RSH-CAM relaxation of the host's own cell in our DFT code (40 atoms): 278 s on 8 vCPUs (AMD EPYC).", "DD-RSH-CAM band edges of the host in our DFT code (40 atoms): 675 s on 8 vCPUs (Intel Xeon).", "DD-RSH-CAM relaxation, with a search for lower states, in our DFT code, 5 runs (80 atoms): 28 to 49 s each on one H200.", "HSE06 single point, with a search for lower states, in our DFT code (80 atoms): 15 s on one H200.", "DD-RSH-CAM single point, with a search for lower states, in our DFT code (80 atoms): 35 s on one H200.", "HSE06 single point of a reference in our DFT code, 2 runs (1 to 2 atoms): 26 to 32 s each on 8 vCPUs (AMD EPYC).", "r²SCAN single point, with a search for lower states, in our DFT code, 4 runs (80 atoms): 45 to 51 s each on 8 vCPUs (AMD EPYC).", "r²SCAN single point of a reference in our DFT code, 2 runs (1 to 2 atoms): 4 to 11 s each on 8 vCPUs (AMD EPYC, Intel Xeon).", "G₀W₀ of the host in our DFT code (40 atoms): 73 s on 16 vCPUs (Intel Xeon).", "G₀W₀ of a doped supercell in our DFT code, 2 runs (80 atoms): 155 to 164 s each on 16 vCPUs (Intel Xeon)."]}